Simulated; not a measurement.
{"step": "SiHF3* → SiHF2* + F*", "face": "Mo₃Si(110)", "about": "Part of a network of reactions for the thermal atomic layer deposition of Mo3Si on itself. The slab was cut from the crystal at rev-vdW-DF2's lattice (a = 4.891 Å), and is 6.7 Å thick, with its lowest 44% of atoms held and Si outermost. In rev-vdW-DF2 it had the lowest surface energy of 15 endings of 5 low-index faces that aren't polar, each in its smallest cell, at chemical potentials midway between those of the film's equilibria with its two neighbouring solids. In rev-vdW-DF2's tests of this slab with Cl, CO and an adatom, a finer k-mesh than the energies' moved an energy of adsorption by up to 0.008 eV (0.5%), a wider cell (where the site was the same) by 0.005 eV (0.3%), and more held layers by 0.05 eV (3.1%), where the percentages are of those energies' mean size.", "method": "Plane-wave PAW DFT in our DFT code. rev-vdW-DF2 made the structures and vibrations, from starts that learned potentials proposed, and r²SCAN+rVV10, optB88-vdW and RPBE are single points on those structures. optB88-vdW is close kin to rev-vdW-DF2, so their agreement shows little, and RPBE has no dispersion, so it binds large fragments too weakly. A star marks what is adsorbed. Each fragment is alone in its cell on a clean face, where a film that grows is crowded and rough. Energies are electronic, with no zero-point energy unless they say so. The slab is Mo48Si24, with its lowest 32 atoms held, in a cell of 1.35 nm² by 25 Å, with a dipole correction. Its k-mesh is 2×2 shifted for structures and 3×3 shifted for energies, which are extrapolated from a Gaussian smearing of 0.2 eV. Each energy had a search for lower electronic states. rev-vdW-DF2's also tested for a magnet, and the other methods have spin only where it found one. Wavenumbers are with the slab held still, so by the reduced mass the stretch of a bond to one of its atoms is too low, by up to about half where that atom is much the lighter. Reactants and products are each at their lowest found, and apart, from runs that aren't among those timed here. For a metal complex that any cycle doses, a whole silane, H2, O2, O3 and N2O, that is only among the forms in which it lands from the gas. Free molecules and solids were relaxed in rev-vdW-DF2 too, in cells and meshes of their own, and each method has one cutoff for them and the slab. Atoms count as bonded within 1.22 times the sum of their covalent radii plus 0.1 Å, and hollows of different stacking aren't told apart.", "search": "The learned potential PET-MAD began 18 scans and 40 guesses with the bonds half made, and refined the lowest, which it also tried at 24 other places. Another learned potential climbed from 32 copies of the lowest tops. DFT tried 4 of the lowest paths, and a lower one may exist. Moves between sites and conformers are taken to be faster than the step. One calculator jumped between all these structures, which is the likely cause of any warning on its trajectory's energy.", "known_errors": ["Against 15 barriers of small molecules on Ru, Rh, Ir and NiAl, derived from measurements (three are those of functionals that match molecular beams, one of them RPBE), the mean absolute error was 0.41 eV (46% of the mean size) in rev-vdW-DF2, 0.50 (55%) in r²SCAN+rVV10, 0.35 (39%) in optB88-vdW and 0.16 (18%) in RPBE. On average rev-vdW-DF2 put the 7 from the gas 0.56 eV (77%) too low, the 5 splittings on the surface 0.29 eV (31%) too low and the 3 recombinations 0.28 eV (22%) too high. In rev-vdW-DF2, 29 differences between them of over 0.2 eV (0.87 on average) were 58% off, and 86% had the right sign. So rev-vdW-DF2 missed our pass mark (0.2 eV and 25%, with differences under 50% off and 85% right in sign). RPBE met it. Trends between faces are barely tested. No measured case had a halogen, a precursor or a large ligand, or was on Mo or a silicide.", "A random 162 steps were searched again on PET-MAD alone, about three times as hard and from another seed. In rev-vdW-DF2 its top was over 0.1 eV lower (about 14% of a typical barrier) in 24, and that much higher in 11. Only 10 of the lower ones were converged saddles that lead to the products, and those were at most 0.5 eV lower.", "As a test of the program alone, VASP made r²SCAN+rVV10 single points on the same structures for 1099 steps of smaller fragments without spin. Its barriers differed from our DFT code's by a mean 0.004 eV (0.6% of their mean size), and by at most 0.03."], "outcome": "The top is a saddle that was converged on DFT's forces, with a negative curvature along its mode. DFT relaxations from its two sides gave the structures before and after it. Those could stop at 0.05 eV/Å, so either may be a shelf and no true minimum.", "top_above_the_reactants_eV": {"rev-vdW-DF2": 0.72, "r²SCAN+rVV10": 0.9, "optB88-vdW": 0.73, "RPBE": 0.69, "range": "0.21 eV, 28% of their mean size (0.18 eV without RPBE)"}, "top_above_the_free_molecule_eV": {"rev-vdW-DF2": -0.06, "r²SCAN+rVV10": -0.02, "optB88-vdW": 0.0, "RPBE": 0.56, "range": "0.62 eV, 388% of their mean size (0.06 eV without RPBE)", "signs": "differ, but only by RPBE's"}, "reaction_energy_eV": {"rev-vdW-DF2": 0.01, "r²SCAN+rVV10": 0.17, "optB88-vdW": 0.0, "RPBE": -0.13, "range": "0.30 eV, of values near zero (0.17 eV without RPBE)", "signs": "differ, but only by RPBE's"}, "rates": {"about": "By transition-state theory, at kT/h over the highest in free energy of the top and the two sides, with no tunnelling, diffusion or count of equivalent paths. Where two fragments meet, a constant is per site, and is to be multiplied by both coverages. The adsorbate's atoms vibrate harmonically on a rigid slab, with imaginary modes and those under 50 cm⁻¹ raised to that, which understates the entropy of what is loosely bound.", "°C": [200, 300, 400], "forward": {"rev-vdW-DF2_zero_point_change_to_the_top_eV": -0.04, "rev-vdW-DF2_prefactor_over_the_top_at_300_°C_per_s": "1.1e+13", "log10_rate_constant_per_s": {"rev-vdW-DF2": [5.8, 7.1, 8.0], "r²SCAN+rVV10": [3.8, 5.4, 6.6], "optB88-vdW": [5.6, 6.9, 7.9], "RPBE": [6.0, 7.3, 8.2], "range": [2.2, 1.9, 1.6], "range_without_RPBE": [2.0, 1.7, 1.4]}}, "backward": {"rev-vdW-DF2_zero_point_change_to_the_top_eV": -0.04, "rev-vdW-DF2_prefactor_over_the_top_at_300_°C_per_s": "6.0e+12", "log10_rate_constant_per_s": {"rev-vdW-DF2": [5.7, 6.9, 7.8], "r²SCAN+rVV10": [5.4, 6.7, 7.6], "optB88-vdW": [5.3, 6.6, 7.6], "RPBE": [4.4, 5.9, 7.0], "range": [1.3, 1.0, 0.8], "range_without_RPBE": [0.4, 0.3, 0.2]}}, "from_the_gas": {"about": "Of an ideal gas that is trapped at every collision, and then either leaves or takes this step, on 15 sites a nm².", "collisions_per_site_and_s_at_10_Pa": [8700.0, 7900.0, 7300.0], "log10_chance_per_collision": {"rev-vdW-DF2": [-2.9, -2.9, -2.9], "r²SCAN+rVV10": [-3.3, -3.2, -3.2], "optB88-vdW": [-3.5, -3.4, -3.4], "RPBE": [-9.5, -8.4, -7.6], "range": [6.6, 5.5, 4.7], "range_without_RPBE": [0.6, 0.5, 0.5]}}}, "in_rev-vdW-DF2": {"apart": {"SiHF3*": "Si to 2 Mo and 2 Si; H to 1 Mo; F to 1 Mo", "F*": "F to 1 Si", "SiHF2*": "Si to 2 Mo and 2 Si; H to 1 Mo"}, "along_the_path": {"before": {"eV_against_the_top_on_the_structures_mesh": -0.59, "parting_Si2–F4_Å": 1.61, "bonded": "Si to 1 Mo; H to 1 Mo"}, "top": {"eV_against_the_top_on_the_structures_mesh": 0.0, "parting_Si2–F4_Å": 2.63, "bonded": "Si to 1 Mo; H to 1 Mo; F to 1 Si"}, "after": {"eV_against_the_top_on_the_structures_mesh": -0.43, "parting_Si2–F4_Å": 3.78, "bonded": "Si to 1 Mo and 1 Si; H to 1 Mo; F to 1 Si"}}, "at_the_top": {"bonds_to_the_slab_Å": {"Si2–Mo(s)": [2.36], "H3–Mo(s)": [1.74], "F4–Si(s)": [1.68]}, "own_bonds_Å": {"F1–Si2": 1.61, "Si2–F5": 1.6}, "bader_charge_e": -1.03, "bader_charges_e": {"F1": -0.86, "Si2": 1.84, "H3": -0.29, "F4": -0.88, "F5": -0.84}, "work_function_eV": {"clean": 4.7, "with_it": 5.11}, "d_band_centre_of_the_bonded_atoms_when_clean_eV": -0.28, "largest_move_of_a_slab_atom_Å": 0.2, "wavenumbers_cm-1": "54i 57 76 96 132 196 218 239 386 456 532 630 817 858 1734", "structure_Å": "F1 0.00 0.00 2.24; Si2 -0.90 -1.24 1.74; H3 -1.88 -2.83 1.10; F4 1.32 -2.66 1.79; F5 -1.44 -1.75 3.16; Mo(s) -1.40 -2.11 -0.40; Si(s) 1.01 -2.93 0.16"}}, "run_times": ["a search for a fragment's poses with the learned potential PET-MAD (77 atoms): 951 s on 16 vCPUs (AMD EPYC).", "a search for a step's saddles with the learned potential PET-MAD (77 atoms): 1,812 s on 16 vCPUs (AMD EPYC).", "rev-vdW-DF2 search for a saddle and its ends in our DFT code, with the learned potential PET-MAD choosing the steps, 2 runs (77 atoms): 515 to 1,050 s each on 16 vCPUs (AMD EPYC).", "rev-vdW-DF2 relaxation of a slab in our DFT code (72 atoms): 31 s on 16 vCPUs (AMD EPYC).", "rev-vdW-DF2 single point on a slab in our DFT code, with a search for lower electronic states, 3 runs (72 to 77 atoms): 15 to 336 s each on 16 vCPUs (AMD EPYC).", "r²SCAN+rVV10 single point on a slab in our DFT code, with a search for lower electronic states, 2 runs (72 to 77 atoms): 108 to 244 s each on 16 vCPUs (AMD EPYC).", "optB88-vdW single point on a slab in our DFT code, with a search for lower electronic states, 2 runs (72 to 77 atoms): 43 to 68 s each on 16 vCPUs (AMD EPYC).", "RPBE single point on a slab in our DFT code, with a search for lower electronic states, 2 runs (72 to 77 atoms): 35 to 72 s each on 16 vCPUs (AMD EPYC).", "searches for saddles and their ends with a learned potential, and not DFT (77 atoms): 25 s on one shared H100.", "rev-vdW-DF2 force constants of an adsorbate by finite differences in our DFT code (77 atoms): 682 s on 16 vCPUs (AMD EPYC)."]}